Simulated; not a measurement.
{"formula": "LiTlPm2S4", "space_group": "Cmcm", "property": "refractive index and optical absorption", "method": {"name": "r²SCAN+rVV10 by independent particles, moved to HSE06's gap, without excitons, local fields, phonons or spin–orbit coupling", "program": "our DFT code", "known_error": "We have no test with 4f electrons held in the core, and in our tests on 54 other crystals with direct gaps over 1.2 eV, it missed the refractive index measured below the gap by 3% on average."}, "notes": ["If p, d or f levels of Tl form a band edge, spin–orbit coupling mixes them, which can brighten a weak or forbidden transition, though not one that parity forbids, and can shrink the spread between polarisations. The 4f electrons of Pm are held in the core, so every transition from or to them is missing, and the real crystal can absorb light below these onsets.", "The onsets share the error of HSE06's gap. In our tests on six semiconductors with 4f electrons in the core, HSE06's gap was narrower than the measured one, mostly an edge of absorption, by 0.35 eV on average and by up to 0.6.", "Coordinates of k are in the reciprocal axes of the conventional cell.", "The remaining notes are on the crystal's structure and ground state.", "Pm is calculated as trivalent, with its 4f electrons held in the core, so their moment and levels are left out. Its PAW file is pslibrary's, regenerated with an added f projector that was set by agreement with VASP.", "The gap in r²SCAN+rVV10 is typically 20 to 30% too narrow, by our tests.", "The ground state's values with spin–orbit coupling are our DFT code's without it, plus the changes that VASP finds in r²SCAN, since our DFT code can't add it with our PAW files that hold 4f electrons in the core."], "values": {"refractive_index_at_long_wavelengths": 2.46, "electronic_permittivity": 6.03, "refractive_index_at_589_nm": 2.63, "refractive_index_at_589_nm_by_polarisation": {"along a": 2.66, "along b": 2.65, "along c": 2.59}, "birefringence_at_long_wavelengths": 0.052, "birefringence_at_589_nm": 0.065, "abbe_number": null, "onset_of_direct_absorption_at_1_per_μm_eV": 2.48, "onset_above_band_gap_eV": 0.28, "onset_of_direct_absorption_at_10_per_μm_eV": 3.35, "direct_absorption_at_589_nm_per_μm": 0, "efficiency_of_an_ideal_solar_cell_0.5_μm_thick_by_direct_absorption_percent": 10.3}, "structure": {"cell": {"a": 4.097, "b": 13.631, "c": 14.183}, "sites": [["Li", "4c", 0, 0.1695, 0.25], ["Tl", "4c", 0, 0.8982, 0.25], ["Pm", "8f", 0, 0.3659, 0.5605], ["S", "4a", 0, 0, 0], ["S", "4c", 0, 0.5751, 0.25], ["S", "8f", 0, 0.2631, 0.1097]], "relaxed_in": "r²SCAN+rVV10", "starting_structure": "a calculated one from the Alexandria database"}, "ground_state": {"method": "r²SCAN+rVV10", "program": "our DFT code", "energy_above_hull_meV_per_atom": 17, "magnetic_order_without_4f_moments": "none"}, "notes_on_the_results": {"notes": ["Every transition is moved up by 0.47 eV, which makes the least direct gap 2.43 eV, as in HSE06. The band gap in HSE06 is 2.20 eV, and without phonons nothing is absorbed between the two.", "The transition across r²SCAN+rVV10's least direct gap, at a point near k = (0, 0.78, 0), is weak: its Kane energy 2|p|²/m is 0.13 eV, as a mean over polarisations (0.00 along a, 0.00 along b and 0.38 along c). The first transition at that point whose mean Kane energy is 1 eV or more lies 0.89 eV higher.", "Some polarisation reaches 1 per μm at 2.45 eV, and at 3.04 eV all of them do, a spread of 0.59 eV. By axis, it is first reached at 3.04 eV along a, 2.47 eV along b and 2.45 eV along c.", "Up to 9 eV, the mean ε₂, smoothed by 0.1 eV, has a peak of 11 at 5.8 eV.", "The mean index rises by 0.1791 from 656 to 486 nm, for an Abbe number of 9.1, which doesn't count, since the crystal absorbs at or near those wavelengths.", "Sunlight (AM1.5G) offers 10.6 mA/cm² above the band gap of 2.20 eV, of which a film 500 nm thick on a mirror, with no reflection at its front, absorbs 5.9 by direct transitions. With only the radiative loss of a perfect absorber with that gap, a film's efficiency would be 10.3%."]}, "run_times": {"this_property": ["Our DFT code, HSE06 single point with band energies (16 atoms, 24 k-points, bands at 3 k-points): 2.6 min on 16 vCPUs (Intel Xeon).", "Our DFT code, r²SCAN+rVV10 single point with independent-particle optics (16 atoms, 48 k-points, 24-point k-mesh for the optics, 155 bands, k·p interpolation between the k-points): 2.8 min on 4 vCPUs (Intel Xeon).", "Our DFT code, r²SCAN+rVV10 single point with independent-particle optics (16 atoms, 48 k-points, 1 k-point for the optics, 48 empty bands): 67 s on 4 vCPUs (Intel Xeon).", "Together these used 58 vCPU-minutes."]}}